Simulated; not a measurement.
{"step": "CuO(Me-amd)* → CuO* + Me-amd*", "abbreviations": {"Me-amd": "N,N'-dimethylacetamidinate, C4H9N2"}, "face": "Cu(111)", "about": "Part of a network of reactions for the thermal atomic layer deposition of Cu on itself. The slab was cut from the crystal at rev-vdW-DF2's lattice (a = 3.608 Å), and is 6.2 Å thick, with its lowest 50% of atoms held. In rev-vdW-DF2's tests of this slab with Cl, CO and an adatom, a finer k-mesh than the energies' moved an energy of adsorption by up to 0.02 eV (1.4%), a wider cell (where the site was the same) by 0.03 eV (2.2%), and more held layers by 0.04 eV (3.0%), where the percentages are of those energies' mean size.", "method": "Plane-wave PAW DFT in our DFT code. rev-vdW-DF2 made the structures and vibrations, from starts that learned potentials proposed, and r²SCAN+rVV10, optB88-vdW and RPBE are single points on those structures. optB88-vdW is close kin to rev-vdW-DF2, so their agreement shows little, and RPBE has no dispersion, so it binds large fragments too weakly. A star marks what is adsorbed. Each fragment is alone in its cell on a clean face, where a film that grows is crowded and rough. Energies are electronic, with no zero-point energy unless they say so. The slab is Cu64, with its lowest 32 atoms held, in a cell of 0.90 nm² by 25 Å, with a dipole correction. Its k-mesh is 2×2 shifted for structures and 4×4 shifted for energies, which are extrapolated from a Gaussian smearing of 0.2 eV. Each energy had a search for lower electronic states. rev-vdW-DF2's also tested for a magnet, and the other methods have spin only where it found one. Wavenumbers are with the slab held still, so by the reduced mass the stretch of a bond to one of its atoms is too low, by up to about half where that atom is much the lighter. Reactants and products are each at their lowest found, and apart, from runs that aren't among those timed here. Atoms count as bonded within 1.22 times the sum of their covalent radii plus 0.1 Å, and hollows of different stacking aren't told apart.", "search": "The learned potential PET-MAD began 32 scans, and refined the lowest, which it also tried at 24 other places. Another learned potential climbed from 32 copies of the lowest tops. DFT tried 3 of the lowest paths, and a lower one may exist. Moves between sites and conformers are taken to be faster than the step. One calculator jumped between all these structures, which is the likely cause of any warning on its trajectory's energy.", "known_errors": ["Against 15 barriers of small molecules on Ru, Rh, Ir and NiAl, derived from measurements (three are those of functionals that match molecular beams, one of them RPBE), the mean absolute error was 0.41 eV (46% of the mean size) in rev-vdW-DF2, 0.50 (55%) in r²SCAN+rVV10, 0.35 (39%) in optB88-vdW and 0.16 (18%) in RPBE. On average rev-vdW-DF2 put the 7 from the gas 0.56 eV (77%) too low, the 5 splittings on the surface 0.29 eV (31%) too low and the 3 recombinations 0.28 eV (22%) too high. In rev-vdW-DF2, 29 differences between them of over 0.2 eV (0.87 on average) were 58% off, and 86% had the right sign. So rev-vdW-DF2 missed our pass mark (0.2 eV and 25%, with differences under 50% off and 85% right in sign). RPBE met it. Trends between faces are barely tested. No measured case had a halogen, a precursor or a large ligand, or was on Mo or a silicide.", "In all 26 whole reactions that were checked against tabulated enthalpies (of metal halides, carbonyls and RuO₄), all four methods put the way from the gaseous precursor to the film too far uphill, by a mean 1.6 to 1.9 eV a molecule (47% to 57% of the mean size). Their spread doesn't show this error, and how it's shared among the steps is unknown.", "A random 162 steps were searched again on PET-MAD alone, about three times as hard and from another seed. In rev-vdW-DF2 its top was over 0.1 eV lower (about 14% of a typical barrier) in 24, and that much higher in 11. Only 10 of the lower ones were converged saddles that lead to the products, and those were at most 0.5 eV lower.", "As a test of the program alone, VASP made r²SCAN+rVV10 single points on the same structures for 1099 steps of smaller fragments without spin. Its barriers differed from our DFT code's by a mean 0.004 eV (0.6% of their mean size), and by at most 0.03."], "outcome": "The top is a saddle that was converged on DFT's forces, with a negative curvature along its mode. DFT relaxations from its two sides gave the structures before and after it. Those could stop at 0.05 eV/Å, so either may be a shelf and no true minimum.", "top_above_the_reactants_eV": {"rev-vdW-DF2": 0.8, "r²SCAN+rVV10": 0.86, "optB88-vdW": 0.79, "RPBE": 0.85, "range": "0.07 eV, 8% of their mean size (0.07 eV without RPBE)"}, "reaction_energy_eV": {"rev-vdW-DF2": 0.75, "r²SCAN+rVV10": 0.81, "optB88-vdW": 0.76, "RPBE": 0.68, "range": "0.13 eV, 17% of their mean size (0.06 eV without RPBE)", "signs": "agree"}, "rates": {"about": "By transition-state theory, at kT/h over the highest in free energy of the top and the two sides, with no tunnelling, diffusion or count of equivalent paths. Where two fragments meet, a constant is per site, and is to be multiplied by both coverages. The adsorbate's atoms vibrate harmonically on a rigid slab, with imaginary modes and those under 50 cm⁻¹ raised to that, which understates the entropy of what is loosely bound.", "°C": [200, 300, 400], "forward": {"rev-vdW-DF2_zero_point_change_to_the_top_eV": -0.03, "rev-vdW-DF2_prefactor_over_the_top_at_300_°C_per_s": "4.3e+12", "log10_rate_constant_per_s": {"rev-vdW-DF2": [4.4, 5.9, 6.9], "r²SCAN+rVV10": [3.7, 5.3, 6.4], "optB88-vdW": [4.5, 5.9, 7.0], "RPBE": [3.9, 5.4, 6.5], "range": [0.8, 0.6, 0.6], "range_without_RPBE": [0.8, 0.6, 0.6]}}, "backward": {"rev-vdW-DF2_zero_point_change_to_the_top_eV": 0.0, "rev-vdW-DF2_prefactor_over_the_top_at_300_°C_per_s": "8.5e+11", "log10_rate_constant_per_s": {"rev-vdW-DF2": [11.5, 11.5, 11.6], "r²SCAN+rVV10": [11.4, 11.5, 11.6], "optB88-vdW": [11.7, 11.7, 11.8], "RPBE": [10.2, 10.5, 10.7], "range": [1.5, 1.2, 1.1], "range_without_RPBE": [0.3, 0.2, 0.2]}}}, "in_rev-vdW-DF2": {"apart": {"CuO(Me-amd)*": "Cu to 3 Cu; N to 1 Cu; O to 3 Cu", "CuO*": "Cu to 3 Cu; O to 3 Cu", "Me-amd*": "N to 1 Cu (×2)"}, "along_the_path": {"before": {"eV_against_the_top_on_the_structures_mesh": -0.53, "parting_Cu1–N12_Å": 1.92, "bonded": "Cu to 3 Cu; N to 1 Cu (×2); O to 3 Cu"}, "top": {"eV_against_the_top_on_the_structures_mesh": 0.0, "parting_Cu1–N12_Å": 2.62, "bonded": "Cu to 3 Cu; N to 1 Cu (×2); O to 3 Cu"}, "after": {"eV_against_the_top_on_the_structures_mesh": -0.05, "parting_Cu1–N12_Å": 3.44, "bonded": "Cu to 3 Cu; N to 1 Cu (×2); O to 3 Cu"}}, "at_the_top": {"bonds_to_the_slab_Å": {"Cu1–Cu(s)": [2.33, 2.44, 2.5], "N6–Cu(s)": [1.98], "N12–Cu(s)": [2.01], "O17–Cu(s)": [1.96, 1.99, 2.03]}, "own_bonds_Å": {"C2–N6": 1.46, "N6–C7": 1.33, "C7–C8": 1.51, "C7–N12": 1.35, "N12–C13": 1.47, "Cu1–O17": 2.02}, "bader_charge_e": -1.12, "bader_charges_e": {"Cu1": 0.33, "C2": 0.33, "N6": -1.11, "C7": 1.01, "C8": 0.01, "N12": -1.09, "C13": 0.32, "O17": -1.0}, "work_function_eV": {"clean": 5.02, "with_it": 3.82}, "d_band_centre_of_the_bonded_atoms_when_clean_eV": -2.44, "largest_move_of_a_slab_atom_Å": 0.23, "wavenumbers_cm-1": "61i 52 69 84 93 107 123 171 175 193 208 220 243 255 277 320 350 370 415 520 555 598 801 948 1002 1016 1067 1081 1096 1123 1128 1340 1359 1370 1403 1410 1416 1424 1432 1446 1452 1492 2880 2883 2939 2941 2953 2954 2961 3002 3082", "structure_Å": "Cu1 0.00 0.00 1.78; C2 -0.44 -4.86 2.91; H3 -1.20 -5.45 3.46; H4 0.04 -5.56 2.21; H5 0.34 -4.52 3.61; N6 -1.04 -3.76 2.15; C7 -1.57 -2.74 2.81; C8 -1.70 -2.76 4.32; H9 -2.76 -2.64 4.60; H10 -1.15 -1.93 4.77; H11 -1.34 -3.69 4.76; N12 -2.01 -1.65 2.14; C13 -2.82 -0.68 2.88; H14 -3.82 -1.08 3.12; H15 -2.35 -0.34 3.82; H16 -2.96 0.22 2.25; O17 -0.95 1.73 1.31; Cu(s) -1.13 0.45 -0.20; Cu(s) 0.30 -1.73 0.01; Cu(s) 1.59 0.45 -0.02; Cu(s) -1.01 -3.94 0.17; Cu(s) -2.32 -1.74 0.16; Cu(s) -2.33 2.67 0.16; Cu(s) 0.30 2.68 0.14"}}, "run_times": ["a search for a fragment's poses with the learned potential PET-MAD (81 atoms): 1,327 s on 16 vCPUs (Intel Xeon).", "a search for a step's saddles with the learned potential PET-MAD (81 atoms): 957 s on 16 vCPUs (AMD EPYC).", "rev-vdW-DF2 search for a saddle and its ends in our DFT code, with the learned potential PET-MAD choosing the steps (81 atoms): 1,225 s on 16 vCPUs (AMD EPYC).", "rev-vdW-DF2 relaxation of a slab in our DFT code (64 atoms): 33 s on 16 vCPUs (AMD EPYC).", "rev-vdW-DF2 single point on a slab in our DFT code, with a search for lower electronic states, 3 runs (64 to 81 atoms): 22 to 566 s each on 16 vCPUs (AMD EPYC).", "r²SCAN+rVV10 single point on a slab in our DFT code, with a search for lower electronic states, 2 runs (64 to 81 atoms): 210 to 798 s each on 16 vCPUs (AMD EPYC, Intel Xeon).", "optB88-vdW single point on a slab in our DFT code, with a search for lower electronic states, 2 runs (64 to 81 atoms): 73 to 171 s each on 16 vCPUs (Intel Xeon).", "RPBE single point on a slab in our DFT code, with a search for lower electronic states, 2 runs (64 to 81 atoms): 50 to 112 s each on 16 vCPUs (AMD EPYC, Intel Xeon).", "searches for saddles and their ends with a learned potential, and not DFT (81 atoms): 14 s on one shared H100.", "rev-vdW-DF2 force constants of an adsorbate by finite differences in our DFT code, 3 runs (81 atoms): 591 to 1,182 s each on 16 vCPUs (AMD EPYC, Intel Xeon)."]}